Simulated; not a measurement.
{"formula": "LaMgPt2Ge2", "space_group": "P-3m1", "property": "orbital make-up of the electronic states", "method": {"name": "r²SCAN, with Löwdin's projections of the states", "program": "our DFT code", "known_error": "In our tests on 61 crystals, our DFT code and VASP agreed within 0.05 eV on a centre and 1 point on a share nine times in ten, but another choice of orbitals often changes a share by 10 to 60% of itself, and typically moves a centre by 0.1 eV, or by 0.3 for an early metal's d and 0.7 for a metal's p."}, "notes": ["Our DFT code projects the states on free atoms' orbitals, made orthogonal by Löwdin's method, and our own script averages over energy, so counts and shares are approximate.", "A shell's centre is the mean energy of the middle 80% of its filled states, over all its element's atoms, and its marks are the means around their 10% and 90% points. Its count includes its share of the bonds, so a formally empty shell has one too.", "Energies are from the Fermi level, and states are counted down to −12 eV, or −17 for La 5d, Ge 4s and Ge 4p. A shell may have gaps between its marks, so its centre is a mean and needn't be a level. Weight in a distant band can pull a mark far out, and the centre too.", "Densities of states are of both spins, and are converged to about 5%, except beside narrow peaks and in dips. Those at the Fermi level are averaged over about 0.1 eV, so beside a steep edge they take in its tail.", "The rest of the states lies in shells that aren't named, such as most elements' outer s, or in no orbital, as between the atoms. Most metals' empty p shells aren't projected on, so their neighbours' counts and shares take in part of that weight.", "The d shell of La is wide enough to take in part of the neighbours' states, so its weight in the filled states and at the Fermi level can be too high.", "The f shell of La is empty in the free atom, so its count is mixed in from other states, and its weight in the filled states and at the Fermi level depends much on the projection.", "These states are calculated without spin–orbit coupling, which would split Pt 5d."], "values": {"filled_shells": {"La 5d": {"electrons_per_atom": 2.1, "centre_eV": -2.58, "lower_mark_eV": -7.4, "upper_mark_eV": -0.3}, "La 4f": {"electrons_per_atom": 0.2, "centre_eV": -1.85, "lower_mark_eV": -4.9, "upper_mark_eV": -0.2}, "Pt 5d": {"electrons_per_atom": 9.1, "centre_eV": -3.63, "lower_mark_eV": -5.3, "upper_mark_eV": -1.9}, "Ge 4s": {"electrons_per_atom": 1.5, "centre_eV": -9.1, "lower_mark_eV": -10.6, "upper_mark_eV": -3.2}, "Ge 4p": {"electrons_per_atom": 3.1, "centre_eV": -3.39, "lower_mark_eV": -6.0, "upper_mark_eV": -0.5}}, "states_at_the_fermi_level_per_eV_per_atom": 0.45, "mean_states_per_eV_per_atom_in_ranges_from_the_fermi_level": {"−1.5 to 0 eV": 0.48, "−0.3 to 0 eV": 0.52, "0 to 0.3 eV": 0.41, "0 to 1.5 eV": 0.33}, "shares_at_the_fermi_level_percent": {"Ge 4p": 39, "La 5d": 26, "Pt 5d": 21, "La 4f": 4, "Ge 4s": 2, "the rest": 9}, "states_at_the_fermi_level_per_eV_per_atom_of_its_element": {"La 5d": 0.69, "La 4f": 0.098, "Pt 5d": 0.28, "Ge 4s": 0.029, "Ge 4p": 0.52}}, "structure": {"cell": {"a": 4.355, "c": 7.127}, "sites": [["La", "1a", 0, 0, 0], ["Mg", "1b", 0, 0, 0.5], ["Pt", "2d", "1/3", "2/3", 0.3122], ["Ge", "2d", "1/3", "2/3", 0.7071]], "relaxed_in": "r²SCAN", "starting_structure": "a calculated one from the Alexandria database"}, "ground_state": {"method": "r²SCAN", "program": "our DFT code", "energy_above_hull_meV_per_atom": 26, "magnetic_order": "none"}, "notes_on_the_results": {"notes": ["Within 1.5 eV of the Fermi level the density of states, per eV and atom and averaged over about 0.1 eV, is highest (0.59) at −0.55 eV. Within 1.5 eV of the Fermi level it is lowest (0.11) at +1.40 eV."]}, "run_times": {"this_property": ["Our DFT code, r²SCAN single point with density of states (6 atoms, 500 k-points, 2,601-point k-mesh for the density of states): 9 s on 16 vCPUs (AMD EPYC)."]}}